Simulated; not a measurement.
{"formula": "CeZnSbO", "space_group": "P4/nmm", "property": "band gap", "method": {"name": "HSE06, without phonons or spin–orbit coupling", "program": "dft", "known_error": "We have no test on such magnets, and in our tests on 44 magnetic insulators of 3d metals HSE06 missed the measured gap by 0.7 eV on average."}, "notes": ["HSE06 with spin–orbit coupling isn't set up here for magnets.", "Spin–orbit coupling, which is left out, splits a partly filled f shell, and may change this gap markedly.", "The remaining notes are on the crystal's structure and ground state.", "r²SCAN leaves the 4f electron of trivalent Ce at the Fermi level, which can make an insulator a metal. A partly filled 4f shell has several states in r²SCAN, and a calculation can end in one that is up to 0.1 eV per atom above the lowest.", "r²SCAN can give a metal moments that are too large, or that the real one lacks, and can choose the wrong order."], "caution": "The crystal's structure or ground state is in some doubt; see the notes after the results.", "structure": {"origin_choice": 2, "cell": {"a": 4.191, "c": 9.551}, "sites": [["Ce", "2c", 0.25, 0.25, 0.3809], ["Zn", "2a", 0.75, 0.25, 0], ["Sb", "2c", 0.25, 0.25, 0.8199], ["O", "2b", 0.75, 0.25, 0.5]], "relaxed_in": "r²SCAN", "starting_structure": "a calculated one from the Materials Project"}, "values": {"band_gap_eV": 0.62, "gap_type": "direct", "valence_top_at": "Γ", "conduction_bottom_at": "Γ", "least_direct_gap_eV": 0.62, "band_gap_with_spin_orbit_eV": null}, "ground_state": {"method": "r²SCAN", "program": "dft", "energy_above_hull_meV_per_atom": 0, "band_gap_eV": 0.0, "band_gap_with_spin_orbit_eV": 0.0, "magnetic_order": "ferromagnetic", "kind_of_order_is_decided_in_this_method": false}, "notes_on_the_results": {"notes": ["Both edges belong to the majority spin.", "The structure was relaxed as a metal's, since r²SCAN leaves it no gap.", "The remaining notes are on the crystal's structure and ground state.", "The magnetic order is undecided, since the lowest states are too close to rank with confidence.", "A distortion to a lower symmetry strains the crystal by up to 0.4% and shifts atoms by up to 0.03 Å, which is averaged out in the structure that is given.", "The ground state's bands, in r²SCAN, touch or overlap only slightly, and that functional can close a real gap."]}, "run_times": {"this_property": ["HSE06 single point with band energies, 5 runs (8 atoms, 96 k-points, spin-polarised): from 14 min (bands at 6 k-points) to 29 min (bands at 5 k-points) on 16 vCPUs (AMD EPYC), summing to 2.2 h.", "PBEsol+U single point, 3 runs (8 atoms, 18 k-points, spin-polarised): 7 s to 1.8 min each on 4 vCPUs (AMD EPYC), summing to 2.4 min.", "PBEsol+U search for the lowest filling of the orbitals (8 atoms, 18 k-points, spin-polarised, light settings): 20 s on 4 vCPUs (AMD EPYC).", "Together these used 35 vCPU-hours."]}}